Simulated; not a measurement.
{"formula": "Ti2Ru3Sn", "space_group": "P4/mmm", "property": "plasma frequency and Fermi velocity", "method": {"name": "r²SCAN", "program": "The DFT code and BoltzTraP2 26.3.1", "known_error": "In our tests on 28 metals, its plasma frequencies missed the measured ones by 13% in the median and were mostly too high, most of all in the magnets Fe and FeSn, at 1.7 and 2.6 times the measured."}, "notes": ["BoltzTraP2 interpolated the bands from 528 irreducible k-points. The sums over the Fermi surface are at 300 K, without spin–orbit coupling. The plasma frequency is Drude's, unscreened. All electrons are taken to have one mean free path λ, which isn't calculated. Correlations that make electrons heavier are left out."], "structure": {"cell": {"a": 3.117, "c": 9.293}, "sites": [["Ti", "2g", 0, 0, 0.1639], ["Ru", "1c", 0.5, 0.5, 0], ["Ru", "2h", 0.5, 0.5, 0.3227], ["Sn", "1b", 0, 0, 0.5]], "relaxed_in": "r²SCAN", "starting_structure": "a calculated one from the Alexandria database"}, "values": {"plasma_frequency_eV": 2.49, "rms_fermi_velocity_1e5_m_per_s": 4.01, "resistivity_times_mean_free_path_1e-16_ohm_m2": 38.5, "lowest_plasma_frequency_eV": 0.91, "highest_plasma_frequency_eV": 2.99, "resistivity_times_mean_free_path_along_best_axis_1e-16_ohm_m2": 27.4, "resistivity_times_mean_free_path_along_worst_axis_1e-16_ohm_m2": 204}, "ground_state": {"method": "r²SCAN", "program": "dft", "energy_above_hull_meV_per_atom": 91, "magnetic_order": "none"}, "notes_on_the_results": {"notes": ["The plasma frequency is 2.99 eV in the ab plane and 0.91 along c, with a root mean square of 2.49. On their own k-mesh, these sums have 0.22 states per eV and atom at the Fermi level.", "The resistivity times λ is 27.4 × 10⁻¹⁶ Ω m² in the ab plane and 204 along c, with a harmonic mean of 38.5."]}, "run_times": {"this_property": ["r²SCAN single point with band energies, 4 runs (6 atoms, 486 k-points): from 14 s (bands at 98 k-points) to 34 s (bands at 320 k-points) on 4 vCPUs (Intel Xeon), summing to 88 s.", "r²SCAN single point with band energies (6 atoms, 486 k-points, bands at 528 k-points): 7 s on 16 vCPUs (Intel Xeon).", "BoltzTraP2, band interpolation and Boltzmann transport, 3 runs (6 atoms): from 5 s (7 bands, 98 irreducible k-points) to 9 s (7 bands, 528 irreducible k-points) on 4 vCPUs (AMD EPYC), summing to 23 s.", "Together these used 9.3 vCPU-minutes."]}}